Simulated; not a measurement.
{"conductor": "Ru (hcp)", "boundary": "(11-23)[1-100] symmetric tilt boundary", "disorientation_deg": 87, "guest": "Mg", "series": ["The resistance that guests add to the (11-23)[1-100] symmetric tilt boundary of Ru (hcp)", "The resistance that Mg adds to conductors' grain boundaries"], "method": "Landauer transmission at zero bias between two semi-infinite perfect crystals, from plane-wave PAW DFT in our DFT code, in r²SCAN, PBEsol and LAK (the meta-GGA of Lebeda, Aschebrock and Kümmel), all on one structure. The junction's potential comes from a slab of 101 atoms, with about 15 Å or more of each crystal, k-points that span 38 Å or more, a Gaussian smearing of 0.1 eV and no search for lower electronic states. Each crystal's potential comes from a bulk run of its own. The plane waves fade out smoothly around 450 eV in r²SCAN, 360 eV in PBEsol and 570 eV in LAK. The conductance per area, G, is averaged over the electrons' energies at 300 K, with the atoms at rest, and is summed over 561 inequivalent k-points in r²SCAN, which the program refined. With G₁ and G₂ the perfect crystals' ballistic conductances, the specific resistance is 1/G − (1/G₁ + 1/G₂)/2, a formula that takes the arriving electrons' directions to be randomised. 1 fΩ m² is 10⁻¹⁵ Ω m². Those sizes and methods are of the cell with 3.63 guests per nm². The clean boundary has the same cutoffs, in its own repeat.", "structure_found_by": "The clean boundary is flat, ordered and at 0 K. 1,621 trials on interatomic potentials, ranked by the learned potential PET-MAD, proposed its forms. r²SCAN relaxed the best in a periodic bicrystal, whose boundaries are about 13 Å apart, and this is the lowest that ended soundly, or the simplest that ties with it. It was then set between two perfect crystals at r²SCAN's lattice, which were held at the offset of that bicrystal's grains, and r²SCAN relaxed the 19 Å between them again, in a slab with about 7 Å or more of each. At 1.21 guests per nm², a learned potential proposed the guest's sites, r²SCAN relaxed 6 of them, and the lowest sound one was taken. Each denser cell starts from that site in a smaller repeat, with no new search, so it needn't be the lowest form at its coverage, and whether it would form wasn't calculated. Every cell was relaxed as a bicrystal with guests at one of its two boundaries, whose grains could part and slide, and then between perfect crystals as the clean one was. The guests are an ordered array, and not a random one. The dilute guest had no moment over 0.1 μB, so no cell has spin.", "tests": "On 15 ordered grain boundaries in 11 conductors, 25 Å of each crystal in the slab changed the resistance by at most 0.5%. Relaxing a region about 10 Å thicker around each of those boundaries changed its resistance by at most 2%. As a second code, SIESTA with TBtrans repeated 200 of our smaller ordered boundaries in PBEsol, on the same structures and by the same formula. Of those, 95 had a guest, and 183 were drawn at random. It gave no result on 2 more. Our DFT code's whole resistance differed from SIESTA's by a median 1.3%, and by at most 20%. In seven null tests, in which the guest was the host's own atom in a shaken supercell, the resistance came within 1.5% of the clean boundary's, and our margin for a real change is twice that. Without the refined run, what the guests add in the main method moved by a median 0.2% of the clean boundary's resistance, and by at most 3%, in 51 cells of 19 cases. A null test at copper's coherent twin was then 3.6% off, so without that run the margin is 7% at a boundary that reflects under a tenth.", "lab_check": "We found no usable measurement of what a known amount of an impurity adds to a boundary's resistance. On elemental metals' clean boundaries this method missed its lab check, as in earlier studies, since real polycrystals resisted up to several times as much.", "the_dilute_site": {"about": "In r²SCAN, PBEsol and RPBE, on r²SCAN's structures, scaled to each method's lattice, at a fixed length and at 0 K. A negative energy favours the boundary over the guest's lowest site in the bulk. In 20 tests, twice the area moved such an energy by about 0.04 eV on average (3 to 6% of the mean size), and by 0.2 eV at most. The lab check above isn't of these energies.", "sort": "in place of Ru", "distance_from_the_boundary's_plane_A": 0.0, "segregation_energy_eV": {"r²SCAN": -1.29, "PBEsol": -1.33, "RPBE": -1.23}}, "by_coverage": [{"guests_per_nm2": 1.21, "guests'_spacing_along_their_rows_and_between_those_A": [9.2, 9.0], "doubts": ["Some of these results are doubtful; see the notes after them."], "results": {"r²SCAN": {"specific_resistance_fOhm_m2": 0.665, "conductance_per_fOhm_m2": 0.8069, "perfect_crystal's_ballistic_conductance_per_fOhm_m2": 1.74, "percent_of_channels_reflected": 53.7, "program's_estimate_of_the_k_sum's_error_in_the_conductance_percent": 0.8}, "PBEsol": {"specific_resistance_fOhm_m2": 0.666, "conductance_per_fOhm_m2": 0.8033, "perfect_crystal's_ballistic_conductance_per_fOhm_m2": 1.73, "percent_of_channels_reflected": 53.5, "program's_estimate_of_the_k_sum's_error_in_the_conductance_percent": 0.7}, "LAK": {"specific_resistance_fOhm_m2": 0.67, "conductance_per_fOhm_m2": 0.8052, "perfect_crystal's_ballistic_conductance_per_fOhm_m2": 1.75, "percent_of_channels_reflected": 54.0, "program's_estimate_of_the_k_sum's_error_in_the_conductance_percent": 0.7}}, "clean_boundary's_specific_resistance_fOhm_m2": {"r²SCAN": 0.649, "PBEsol": 0.648, "LAK": 0.657}, "added_resistance_fOhm_m2": {"r²SCAN": 0.016, "PBEsol": 0.019, "LAK": 0.013}, "added_as_percent_of_the_clean": {"r²SCAN": 2, "PBEsol": 3, "LAK": 2}, "agreement": "The change is within our margin of 3% in every method.", "in_r²SCAN": {"guest's_neighbours_within_1.25_times_its_shortest_bonds_A": {"Ru": [2.69, 2.69, 2.73, 2.73, 2.78, 2.78, 2.87, 2.87, 2.92, 2.92, 2.92, 2.93]}, "widening_over_the_clean_boundary_A": 0.02, "grains'_slide_from_the_start_A": 0.03, "largest_change_in_a_distance_under_3.5_A_from_the_start_A": 0.01, "guest's_Bader_charge_e": 1.6}, "notes_on_the_results": {"doubts": ["In r²SCAN and PBEsol and LAK this cell or the clean one lacks the second, refined self-consistent run, so their difference is less sure.", "In the transmission's longer slab r²SCAN leaves a force of 0.12 eV/Å on a relaxed atom."]}}, {"guests_per_nm2": 3.63, "guests'_spacing_along_their_rows_and_between_those_A": [4.7, 5.9], "doubts": ["Some of these results are doubtful; see the notes after them."], "results": {"r²SCAN": {"specific_resistance_fOhm_m2": 0.717, "conductance_per_fOhm_m2": 0.7744, "perfect_crystal's_ballistic_conductance_per_fOhm_m2": 1.74, "percent_of_channels_reflected": 55.5, "program's_estimate_of_the_k_sum's_error_in_the_conductance_percent": 0.7}, "PBEsol": {"specific_resistance_fOhm_m2": 0.711, "conductance_per_fOhm_m2": 0.776, "perfect_crystal's_ballistic_conductance_per_fOhm_m2": 1.73, "percent_of_channels_reflected": 55.2, "program's_estimate_of_the_k_sum's_error_in_the_conductance_percent": 0.7}, "LAK": {"specific_resistance_fOhm_m2": 0.733, "conductance_per_fOhm_m2": 0.7659, "perfect_crystal's_ballistic_conductance_per_fOhm_m2": 1.75, "percent_of_channels_reflected": 56.1, "program's_estimate_of_the_k_sum's_error_in_the_conductance_percent": 0.7}}, "clean_boundary's_specific_resistance_fOhm_m2": {"r²SCAN": 0.649, "PBEsol": 0.648, "LAK": 0.657}, "added_resistance_fOhm_m2": {"r²SCAN": 0.067, "PBEsol": 0.064, "LAK": 0.076}, "added_as_percent_of_the_clean": {"r²SCAN": 10, "PBEsol": 10, "LAK": 12}, "agreement": "All 3 methods with a value have it raise the resistance, by 10% to 12%.", "in_r²SCAN": {"guest's_neighbours_within_1.25_times_its_shortest_bonds_A": {"Ru": [2.65, 2.65, 2.7, 2.71, 2.79, 2.79, 2.88, 2.88, 2.9, 2.9, 2.9, 2.9]}, "widening_over_the_clean_boundary_A": 0.06, "grains'_slide_from_the_start_A": 0.11, "largest_change_in_a_distance_under_3.5_A_from_the_start_A": 0.06, "guest's_Bader_charge_e": 1.59}, "notes_on_the_results": {"doubts": ["In r²SCAN and PBEsol and LAK this cell or the clean one lacks the second, refined self-consistent run, so their difference is less sure.", "In the transmission's longer slab r²SCAN leaves a force of 0.12 eV/Å on a relaxed atom."]}}], "the_boundary": {"about": "In r²SCAN, for the clean boundary in the periodic bicrystal. A bond joins atoms within 3.24 Å. An atom is disturbed if its neighbours lie, as a root mean square, over a tenth of the shortest bond from their places in either grain.", "lattice_constants_A": [2.704, 2.704, 4.262], "energy_J_m2": 1.886, "excess_volume_A3_per_A2": 0.29, "repeat's_area_A2": 27.6, "the_boundary's_plane_is": "no mirror or glide plane", "disturbed_atoms_per_nm2": 32.7, "net_bonds_missing_per_nm2": 7.3, "shortest_distances_A": {"bicrystal": {"Ru–Ru": 2.43}, "bulk": {"Ru–Ru": 2.64}}}, "structure_at_3.63_guests_per_nm2": {"guest's_place_among_the_atoms_between_counted_from_0": 19, "repeat_in_the_plane_A": [[4.6836, 0.0, 0.0], [-2.3418, 5.8839, 0.0]], "lower_crystal": {"fills_the_heights_below_A": 3.329, "vectors_A": [[4.6836, 0.0, 0.0], [2.3418, 5.8839, 0.0], [2.3418, 0.9321, 0.9794]], "atoms_A": [["Ru", 2.171, 1.537, 5.043], ["Ru", 3.732, -0.007, 6.512]]}, "atoms_between_A": [["Ru", -0.95, 3.079, 3.577], ["Ru", -0.17, 0.603, 4.068], ["Ru", 1.389, 4.019, 4.553], ["Ru", 2.171, 1.55, 5.032], ["Ru", -0.95, 4.953, 5.527], ["Ru", -0.171, 2.477, 6.022], ["Ru", 1.39, 5.879, 6.513], ["Ru", 2.174, 3.393, 7.01], ["Ru", 1.392, 0.925, 7.49], ["Ru", -0.175, 4.345, 7.975], ["Ru", 3.727, 1.864, 8.474], ["Ru", 2.18, 5.277, 8.946], ["Ru", 1.385, 2.797, 9.443], ["Ru", 2.17, 0.31, 9.948], ["Ru", -0.973, 3.752, 10.464], ["Ru", -0.164, 1.255, 10.913], ["Ru", 1.38, 4.653, 11.335], ["Ru", 2.259, 2.111, 11.881], ["Ru", -1.087, 5.61, 12.415], ["Mg", 0.064, 3.029, 13.052], ["Ru", 1.215, 5.614, 13.687], ["Ru", 2.552, 2.115, 14.223], ["Ru", -1.252, 4.656, 14.768], ["Ru", 0.292, 1.258, 15.191], ["Ru", 1.101, 3.755, 15.64], ["Ru", 2.642, 0.314, 16.155], ["Ru", 3.427, 2.801, 16.661], ["Ru", -2.051, 5.281, 17.158], ["Ru", 1.085, 1.868, 17.63], ["Ru", 0.303, 4.349, 18.129], ["Ru", 3.42, 0.929, 18.613], ["Ru", 2.639, 3.397, 19.093], ["Ru", 1.08, -0.001, 19.591], ["Ru", 0.3, 2.481, 20.082], ["Ru", 1.079, 4.957, 20.577], ["Ru", 2.641, 1.554, 21.071], ["Ru", -1.261, 4.023, 21.551], ["Ru", 0.298, 0.607, 22.036], ["Ru", 1.079, 3.083, 22.527]], "upper_crystal": {"fills_the_heights_above_A": 22.775, "vectors_A": [[-4.6836, 0.0, 0.0], [-2.3418, -5.8839, 0.0], [-2.3418, -0.9321, 0.9794]], "atoms_A": [["Ru", 2.641, -1.547, 18.123], ["Ru", 1.08, -0.003, 19.592]]}}, "run_times": ["r²SCAN relaxation between two leads, in our DFT code (67 atoms): 12 s on one H200.", "r²SCAN relaxation of a bicrystal and its third vector, in our DFT code (156 atoms): 14 s on one H100.", "r²SCAN relaxation of a bicrystal and its third vector, in our DFT code (156 atoms): 115 s on 32 vCPUs (Intel Xeon).", "r²SCAN relaxation between two leads, in our DFT code, 2 runs (67 to 201 atoms): 200 to 752 s each on 32 vCPUs (AMD EPYC, Intel Xeon).", "r²SCAN transmission in our DFT code, 2 runs (101 to 303 atoms): 85 to 438 s each on one H100.", "PBEsol transmission in our DFT code, 2 runs (101 to 303 atoms): 81 to 412 s each on one H100.", "LAK transmission in our DFT code, 2 runs (101 to 303 atoms): 103 to 601 s each on one H100.", "r²SCAN transmission in our DFT code (101 atoms): 678 s on 32 vCPUs (AMD EPYC).", "PBEsol transmission in our DFT code (101 atoms): 894 s on 32 vCPUs (Intel Xeon).", "LAK transmission in our DFT code (101 atoms): 980 s on 32 vCPUs (AMD EPYC).", "r²SCAN relaxation of a bicrystal and its third vector, in our DFT code, 2 runs (52 atoms): 75 to 143 s each on 16 vCPUs (AMD EPYC 9755, Intel Xeon 6975P-C)."]}